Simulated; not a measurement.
{"formula": "BiMn3(BO3)4", "space_group": "C2", "property": "electric field gradients and quadrupole couplings", "method": {"name": "r²SCAN+U (U = 1.7 eV on Mn)", "program": "dft", "known_error": "In our tests on 74 crystals, none a known magnet or with a U, 83 quadrupole couplings lay typically 10% from the measured ones, but small ones can be far off, and in four salts with nearly degenerate d orbitals Fe's Mössbauer splittings were mostly 1.6 to 3 times too large."}, "notes": ["The gradients are for atoms at rest. Vzz is the tensor's principal value of largest size. A coupling is the size of eQVzz/h, for the isotope's tabulated quadrupole moment Q (Stone, IAEA, INDC(NDS)-0833, 2021, and for Bi arXiv:2503.19488). A site's number counts its element's sites in the structure's order. The gradients are calculated with harder PAW data than usual, which can change the gradients at elements other than Bi by about a tenth.", "Spin–orbit coupling is left out, which can move the gradients at and beside Bi. In our tests it moved some heavy elements' by next to nothing, and Bi's in Bi₂Se₃ by over half.", "The remaining notes are on the crystal's structure and ground state.", "In our tests on oxides, the gap in r²SCAN with a U missed measured ones by 0.5 eV on average, and was about as often too wide as too narrow.", "r²SCAN+U can choose the wrong magnetic order, or give one to a crystal that really has none.", "With a U, an order of the d orbitals can distort a crystal far more than it really does."], "caution": "Some of these results are doubtful; see the notes after them.", "values": {"sites": {"Bi": {"Vzz_1e21_V_per_m2": 18.6, "asymmetry": 0.03, "Vzz_axis": "at 74° to its shortest bond (to O)", "isotope": "209Bi", "quadrupole_coupling_size_MHz": 190, "highest_NQR_line_MHz": 31.6}, "Mn1": {"Vzz_1e21_V_per_m2": -1.97, "asymmetry": 0.1, "isotope": "55Mn", "quadrupole_coupling_size_MHz": 15.7, "highest_NQR_line_MHz": 4.69}, "Mn2": {"Vzz_1e21_V_per_m2": -4.69, "asymmetry": 0.48, "isotope": "55Mn", "quadrupole_coupling_size_MHz": 37.4, "highest_NQR_line_MHz": 10.8}, "B1": {"Vzz_1e21_V_per_m2": 3.17, "asymmetry": 0.14, "isotope": "11B", "quadrupole_coupling_size_MHz": 3.11, "highest_NQR_line_MHz": 1.56}, "B2": {"Vzz_1e21_V_per_m2": 3.18, "asymmetry": 0.22, "isotope": "11B", "quadrupole_coupling_size_MHz": 3.12, "highest_NQR_line_MHz": 1.57}, "B3": {"Vzz_1e21_V_per_m2": 3.14, "asymmetry": 0.14, "isotope": "11B", "quadrupole_coupling_size_MHz": 3.08, "highest_NQR_line_MHz": 1.55}, "O1": {"Vzz_1e21_V_per_m2": -7.9, "asymmetry": 0.44, "isotope": "17O", "quadrupole_coupling_size_MHz": 4.89, "highest_NQR_line_MHz": 1.42}, "O2": {"Vzz_1e21_V_per_m2": -7.18, "asymmetry": 0.5, "isotope": "17O", "quadrupole_coupling_size_MHz": 4.44, "highest_NQR_line_MHz": 1.28}, "O3": {"Vzz_1e21_V_per_m2": -8.32, "asymmetry": 0.68, "isotope": "17O", "quadrupole_coupling_size_MHz": 5.15, "highest_NQR_line_MHz": 1.44}, "O4": {"Vzz_1e21_V_per_m2": -7.83, "asymmetry": 0.58, "isotope": "17O", "quadrupole_coupling_size_MHz": 4.84, "highest_NQR_line_MHz": 1.37}, "O5": {"Vzz_1e21_V_per_m2": -6.79, "asymmetry": 0.45, "isotope": "17O", "quadrupole_coupling_size_MHz": 4.2, "highest_NQR_line_MHz": 1.21}, "O6": {"Vzz_1e21_V_per_m2": -6.0, "asymmetry": 0.94, "isotope": "17O", "quadrupole_coupling_size_MHz": 3.71, "highest_NQR_line_MHz": 0.991}, "O7": {"Vzz_1e21_V_per_m2": -6.82, "asymmetry": 0.81, "isotope": "17O", "quadrupole_coupling_size_MHz": 4.22, "highest_NQR_line_MHz": 1.15}}}, "structure": {"cell": {"a": 7.41, "b": 9.269, "c": 6.497, "beta": 113.15}, "sites": [["Bi", "2a", 0, 0, 0], ["Mn", "2a", 0, 0.4293, 0], ["Mn", "4c", 0.2195, 0.7622, 0.541], ["B", "2b", 0, 0.043, 0.5], ["B", "2b", 0, 0.4779, 0.5], ["B", "4c", 0.2174, 0.7169, 0.0546], ["O", "2b", 0, 0.6291, 0.5], ["O", "2b", 0, 0.8941, 0.5], ["O", "4c", 0.0871, 0.4104, 0.3761], ["O", "4c", 0.092, 0.1101, 0.381], ["O", "4c", 0.161, 0.7973, 0.195], ["O", "4c", 0.1959, 0.2787, 0.0762], ["O", "4c", 0.2, 0.5683, 0.038]], "relaxed_in": "r²SCAN+U (U = 1.7 eV on Mn)", "starting_structure": "a calculated one from the Alexandria database"}, "ground_state": {"method": "r²SCAN+U", "program": "dft", "energy_above_hull_meV_per_atom": 24, "magnetic_order": "ferrimagnetic", "kind_of_order_is_decided_in_this_method": false}, "notes_on_the_results": {"notes": ["By Löwdin's projections, Bi's p orbital along the axis of Vzz holds 0.44 electrons, and the two across it 0.48 each on average. These counts move charge from anions to cations, so they compare only between sites with like neighbours, and to about 0.03 electron. In our tests an imbalance of under 0.2 electron followed the gradient poorly.", "The gradients are those of the magnetic state, whose order, uneven filling of the orbitals or slight distortion can give a site a gradient or an asymmetry that the structure's symmetry forbids. Where it makes a site's atoms differ, the largest is given. Vzz runs from −4.69 to −4.52 at Mn2. An NQR line leaves out the hyperfine field of that order, which would split it.", "Where the asymmetry is near 1, Vzz's sign and axis say little.", "The remaining notes are on the crystal's structure and ground state.", "The crystal's relaxation began in space group R32 with 20 atoms in the primitive cell, and didn't keep that symmetry.", "The magnetic order is undecided, since most of the net moment is that of Mn spins, alone or in chains or layers, on which the other spins' couplings largely cancel, and no order was obtained that differs only in that these alternate.", "Against the structure on which the magnetic orders were first compared, the lowest one's relaxation strains the crystal by up to 6.3% and shifts atoms by up to 0.14 Å.", "The electrons with a U may settle in several states, and this is the lowest that a search found in this cell."]}, "run_times": {"this_property": ["r²SCAN+U single point with electric field gradients (40 atoms, 100 k-points, spin-polarised, 800 eV cutoff): 7.9 min on 16 vCPUs (AMD EPYC).", "r²SCAN+U single point (40 atoms, 100 k-points, spin-polarised): 4.2 min on 16 vCPUs (AMD EPYC).", "Together these used 3.2 vCPU-hours."]}}